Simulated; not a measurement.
{"formula": "C6H4Cl2N2O", "space_group": "C2/c", "property": "electric field gradients and quadrupole couplings", "method": {"name": "r²SCAN+rVV10", "program": "dft", "known_error": "In our tests on 74 crystals, 83 quadrupole couplings of various elements lay typically 10% from the measured ones, and within 25% four times in five, though small ones can be far off."}, "notes": ["The gradients are for atoms at rest. Vzz is the tensor's principal value of largest size. A coupling is the size of eQVzz/h, for the isotope's tabulated quadrupole moment Q (Stone, IAEA, INDC(NDS)-0833, 2021). A site's number counts its element's sites in the structure's order.", "Our tests had no ²H, and no ¹⁴N in a molecule. Where water or a CH₃, NH₃ or NH₄ group turns, a measured coupling is an average, and can be far smaller.", "The remaining notes are on the crystal's structure and ground state.", "In a crystal of molecules, the gap in r²SCAN+rVV10 was typically 35 to 45% narrower than by G₀W₀ in our tests."], "caution": "Some of these results are doubtful; see the notes after them.", "structure": {"cell": {"a": 28.474, "b": 3.636, "c": 15.022, "beta": 118.07}, "sites": [["C", "8f", 0.0725, 0.2269, 0.0444], ["C", "8f", 0.083, 0.3648, 0.1381], ["C", "8f", 0.1132, 0.2236, 0.0189], ["C", "8f", 0.1336, 0.4959, 0.2027], ["C", "8f", 0.1635, 0.3598, 0.0879], ["C", "8f", 0.2468, -0.0189, 0.8774], ["H", "8f", 0.0336, 0.1248, -0.0088], ["H", "8f", 0.1433, 0.3939, 0.7765], ["H", "8f", 0.2006, 0.2344, -0.0007], ["H", "8f", 0.2432, 0.1582, 0.3098], ["O", "8f", 0.2103, -0.0117, 0.8988], ["N", "8f", 0.1724, 0.4931, 0.1771], ["N", "8f", 0.2052, 0.3583, 0.0645], ["Cl", "8f", 0.033, 0.3736, 0.1726], ["Cl", "8f", 0.101, 0.0544, 0.903]], "relaxed_in": "r²SCAN+rVV10", "starting_structure": "a measured one from the Crystallography Open Database"}, "values": {"sites": {"C1": {"Vzz_1e21_V_per_m2": 2.74, "asymmetry": 0.13}, "C2": {"Vzz_1e21_V_per_m2": -3.09, "asymmetry": 0.94}, "C3": {"Vzz_1e21_V_per_m2": 2.81, "asymmetry": 0.94}, "C4": {"Vzz_1e21_V_per_m2": 2.7, "asymmetry": 0.87}, "C5": {"Vzz_1e21_V_per_m2": -1.64, "asymmetry": 0.55}, "C6": {"Vzz_1e21_V_per_m2": 4.11, "asymmetry": 0.75}, "H1": {"Vzz_1e21_V_per_m2": 2.86, "asymmetry": 0.06, "isotope": "2H", "quadrupole_coupling_size_MHz": 0.198, "highest_NQR_line_MHz": 0.152}, "H2": {"Vzz_1e21_V_per_m2": 2.74, "asymmetry": 0.08, "isotope": "2H", "quadrupole_coupling_size_MHz": 0.19, "highest_NQR_line_MHz": 0.146}, "H3": {"Vzz_1e21_V_per_m2": 2.84, "asymmetry": 0.19, "isotope": "2H", "quadrupole_coupling_size_MHz": 0.196, "highest_NQR_line_MHz": 0.156}, "H4": {"Vzz_1e21_V_per_m2": 2.53, "asymmetry": 0.03, "isotope": "2H", "quadrupole_coupling_size_MHz": 0.175, "highest_NQR_line_MHz": 0.133}, "O": {"Vzz_1e21_V_per_m2": -15.3, "asymmetry": 0.08, "isotope": "17O", "quadrupole_coupling_size_MHz": 9.49, "highest_NQR_line_MHz": 2.84}, "N1": {"Vzz_1e21_V_per_m2": -9.0, "asymmetry": 0.04, "isotope": "14N", "quadrupole_coupling_size_MHz": 4.45, "highest_NQR_line_MHz": 3.37}, "N2": {"Vzz_1e21_V_per_m2": -6.09, "asymmetry": 0.5, "isotope": "14N", "quadrupole_coupling_size_MHz": 3.01, "highest_NQR_line_MHz": 2.63}, "Cl1": {"Vzz_1e21_V_per_m2": 35.9, "asymmetry": 0.09, "Vzz_axis": "towards a neighbouring C", "isotope": "35Cl", "quadrupole_coupling_size_MHz": 71.0, "highest_NQR_line_MHz": 35.6}, "Cl2": {"Vzz_1e21_V_per_m2": 36.5, "asymmetry": 0.12, "Vzz_axis": "towards a neighbouring C", "isotope": "35Cl", "quadrupole_coupling_size_MHz": 72.1, "highest_NQR_line_MHz": 36.1}}}, "ground_state": {"method": "r²SCAN+rVV10", "program": "dft", "energy_above_hull_meV_per_atom": 250, "magnetic_order": "none"}, "notes_on_the_results": {"notes": ["By Löwdin's projections, Cl1's p orbital along the axis of Vzz holds 1.26 electrons, and the two across it 1.93 each on average; Cl2's p orbital along the axis of Vzz holds 1.25 electrons, and the two across it 1.93 each on average. These counts move charge from anions to cations, so they compare only between sites with like neighbours, and to about 0.03 electron. In our tests such counts followed large changes of a gradient, but not always those of about 10%.", "Where the asymmetry is near 1, Vzz's sign and axis say little.", "The remaining notes are on the crystal's structure and ground state.", "Its volume ends 7% smaller than in the measured structure from which it began. The calculation leaves out thermal and zero-point expansion."]}, "run_times": {"this_property": ["r²SCAN+rVV10 single point with electric field gradients (60 atoms, 80 k-points): 49 s on 16 vCPUs (Intel Xeon).", "r²SCAN+rVV10 single point (60 atoms, 80 k-points): 76 s on 16 vCPUs (Intel Xeon).", "Together these used 33 vCPU-minutes."]}}